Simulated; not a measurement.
{"formula": "Y5CN4", "space_group": "R-3m", "property": "magnetic ground state among collinear orders", "method": {"name": "r²SCAN", "program": "dft", "known_error": "On metals with no moment on V to Ni or in an f shell in our tests, it told rightly whether a magnet has a net moment or is an antiferromagnet in 4 of 7, gave moments to 7 of 18 that have no magnetic order, and made weak magnets' moments several times too large. Its competing phases and elements may have used one too. Put on one zero, their energies agreed within 0.13 meV per atom in nine of ten, but about one magnetic run in fifty ended in another state."}, "notes": ["The moments are spins alone, and a site's is that within a sphere whose radius is about 0.4 of its atom's shortest bond.", "r²SCAN can give a metal moments that are too large, or that the real one lacks, and can choose the wrong order."], "caution": "Some of these results are doubtful; see the notes after them.", "structure": {"cell": {"a": 3.475, "c": 43.175}, "sites": [["Y", "3a", 0, 0, 0], ["Y", "6c", 0, 0, 0.2026], ["Y", "6c", 0, 0, 0.3987], ["C", "3b", 0, 0, 0.5], ["N", "6c", 0, 0, 0.0979], ["N", "6c", 0, 0, 0.3007]], "relaxed_in": "r²SCAN", "starting_structure": "a calculated one from the Alexandria database"}, "values": {"magnetic_order": "antiferromagnetic", "kind_of_order_is_decided_in_this_method": false, "net_moment_μB_per_formula_unit": 0.0, "site_moments_μB": {"C": [0.56, -0.56]}, "list_of_orders": [{"order": "parallel spins", "energy_meV_per_magnetic_atom": 0}, {"order": "the ground state's order (spins opposed in none of the C–C pairs at 3.47 Å and all at 14.53 Å)", "energy_meV_per_magnetic_atom": 0.4}, {"order": "spins opposed in 1/3 of the C–C pairs at 3.47 Å and 1/6 at 14.53 Å", "energy_meV_per_magnetic_atom": 2.0}, {"order": "no moments", "energy_meV_per_magnetic_atom": 14.4}]}, "ground_state": {"method": "r²SCAN", "program": "dft", "energy_above_hull_meV_per_atom": 93}, "notes_on_the_results": {"notes": ["By their coarse meshes of k-points, the list's energies can be several meV off.", "The magnetic order is undecided, since the lowest states are too close to rank with confidence. One of them has a net moment of 0.8 μB per formula unit, and the values are for another. Spins are parallel out to 13.90 Å, and opposed in all of the C–C pairs at 14.53 Å and in all at 14.94 Å. The spins form alternating (001) layers, 14.4 Å apart.", "This is the lowest state found from eight collinear starts. The list's distances and energies, per C, are from rougher runs with fewer k-points, on the structure relaxed from parallel spins. With the full k-points, and relaxed only where that promised a gain, this state lies 0.6 meV per C below parallel spins. Relaxing this order promised next to no gain, so its structure is the one to which the parallel start relaxed. The list leaves out further states, from +15.1 up."]}}